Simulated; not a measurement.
{"material": "amorphous SiO₂/largely crystalline HfO₂ with an oxide layer of 75% Sc and 25% C", "family": "dipole layers between amorphous silica and largely crystalline hafnia", "design": {"dopant": "Sc", "codopant": "C", "share": 25}, "added_cations_1e14_per_cm2": {"C": 1.81, "Sc": 5.44}, "method": "Learned potentials made this structure. NEP89 quenched the two films, and PET-MAD relaxed them, and then, with every mass set to 25 u, melted the middle of the stack at 5000 K, held it at 3200 K for 4.5 ps, cooled it to 1400 K in 9 ps and then to 100 K, and relaxed it. r²SCAN at 500 eV (PAW, Γ point, dipole correction) then relaxed it for up to 12 steps, towards 0.12 eV/Å. Atoms tagged 0 stayed where the potentials put them, and those tagged 2 moved as one body. The undoped stacks' and crystalline oxides' values were calculated beforehand in the DFT code, with the same PAW files. A threshold shift is the vacuum step of a blank, which is the same stack with a layer of HfO₂, less this stack's. In trials with C alone, no chain of bonds joined the silica to the hafnia in 12 of 16 cells. The shift of such a cell is that of two separate faces with the oxide between them, and not of a bonded gate stack. About half of the carbon was free CO₂.", "check_against_measurements": "This method missed its check: for six elements, differences between mean shifts were 0.32 V off, where 0.25 was allowed and predicting no change gives 0.44. That supports a large change's direction, and not its size. The other quantities are unchecked. No measured shift was compared for C. Measured with Sc alone, in other stacks: −0.05 V for a whole film of its oxide, with fixed charge taken out (Adachi et al., ECS Transactions 11(4), 157, 2007).", "limits": "There is no silicon channel, gate metal or fixed charge, and the layer was put at the interface by hand. The potentials have no explicit long-range electrostatics. PET-MAD's energies favour large dipoles more than r²SCAN's do, so it probably exaggerates differences between layers. The slab's free faces can set its gap. The melt's height is fixed by an assumed volume for each oxide, which the added thickness mostly repeats.", "note": "This is one small glass. Its step scatters from glass to glass by 0.6 to 1.2 V, depending on the layer, so only the mean of many is a prediction. A state's shares are as the DFT code divides it among the atoms, and another division would give other shares.", "zero_of_the_shifts": "The blank only adds HfO₂ to HfO₂, which should shift nothing, yet its vacuum step lies 0.26 ± 0.05 V from that of the stack with no layer, for an unknown cause. So the zero of these shifts is unsure by about that much, and those from the blank were mostly more negative than the measured ones. This layer's mean shift is negative from the blank and positive from the stack with no layer, so the calculation doesn't show which way it moves a threshold.", "threshold_shift_of_all_cells_V": {"mean": -0.112, "standard_error": 0.085, "cells": 128, "mean_from_the_stack_with_no_layer": 0.152}, "r2SCAN": {"vacuum_step_hafnia_less_silica_eV": -2.186, "slab_gap_eV": 4.18, "highest_filled_state_shares": {"O": 0.95, "Si": 0.03, "Hf": 0.0, "Sc": 0.02, "C": 0.0}, "lowest_empty_state_shares": {"O": 0.4, "Si": 0.0, "Hf": 0.57, "Sc": 0.03, "C": 0.0}, "threshold_shift_V": 0.92, "largest_force_left_eV_per_angstrom": 0.087, "dopants": {"C": {"effective_coordination_number": 2.76, "oxygen_bond_angstrom": 1.272, "share_of_its_oxygens_on_Si": 0.0, "share_of_its_oxygens_on_Hf": 0.67}, "Sc": {"effective_coordination_number": 3.87, "oxygen_bond_angstrom": 2.013, "share_of_its_oxygens_on_Si": 0.48, "share_of_its_oxygens_on_Hf": 0.52}}, "Si_O_Si_bridges": 43, "oxygens_on_one_Si": 10, "O_O_bonds": 0}, "structure_from_the_learned_potentials": {"cell_angstrom": [10.5, 10.5, 29.0], "elements": "O O Si O O O O O O Si Si O Si Si Si O O O Si O O O Si O O O Si Si O O Si O O O Si O Si O O Si O O O O O Si O Si O Si Si O O Si Si Si O O O O O Si O O O O Si Si O O O O Hf O O Hf Hf O O Hf O O O Hf O O O O O O O O O Hf O O O Hf Hf O O Hf O Hf O O Hf O Hf O Hf O O O Hf O Hf Hf O O O O O Hf Hf O Hf Hf Hf Hf O O O O O O Hf O O O O Hf O O O O O Sc O O Sc Sc O C O O O Sc O Sc O Sc C O O", "tags": "011110111000001011111011111000010110111000100010011000110110111011010101211221211111222112112222112221111222212121111222221121121111112211222222111111111111111111111", "positions_angstrom": [[4.499, 5.243, 8.03], [1.84, 2.433, 9.82], [6.532, 4.333, 11.439], [0.189, 6.323, 15.923], [2.95, 8.596, 12.059], [5.368, 9.921, 7.86], [4.358, 9.365, 14.566], [1.197, 7.789, 10.265], [7.425, 6.879, 11.161], [0.792, 3.009, 8.681], [7.914, 2.068, 6.406], [8.447, 5.785, 8.54], [2.76, 0.124, 5.666], [0.438, 2.083, 5.896], [7.78, 6.91, 9.546], [2.792, 8.955, 5.252], [0.192, 4.692, 14.034], [9.888, 9.07, 11.759], [0.208, 4.753, 15.664], [9.077, 7.924, 9.583], [3.301, 7.342, 17.746], [0.823, 3.657, 5.511], [2.791, 8.177, 10.52], [5.863, 1.024, 9.866], [7.744, 4.088, 10.386], [8.158, 1.58, 10.84], [1.858, 1.879, 11.373], [3.788, 9.513, 8.053], [1.086, 4.467, 7.962], [6.609, 2.054, 5.401], [2.963, 7.455, 6.083], [6.221, 7.045, 9.015], [4.731, 3.863, 5.776], [3.103, 1.046, 11.93], [4.922, 6.086, 9.41], [4.02, 1.155, 5.247], [0.259, 3.323, 13.183], [7.096, 9.428, 14.526], [8.955, 0.369, 13.365], [8.201, 5.135, 7.082], [9.337, 1.757, 5.653], [6.716, 5.608, 6.514], [8.4, 7.047, 13.928], [8.079, 3.522, 7.11], [2.84, 0.066, 7.285], [6.01, 0.874, 8.276], [5.36, 5.068, 10.616], [5.057, 2.26, 5.934], [9.622, 5.495, 6.312], [8.905, 3.006, 10.695], [6.583, 1.444, 11.243], [3.342, 8.028, 7.56], [1.396, 0.926, 5.206], [5.08, 5.308, 6.501], [10.303, 10.327, 12.664], [8.284, 6.36, 12.468], [7.493, 1.018, 7.597], [0.534, 0.911, 11.688], [9.538, 3.355, 12.133], [1.676, 6.366, 6.1], [3.681, 6.89, 10.048], [7.387, 0.285, 13.755], [9.894, 3.085, 9.459], [4.261, 6.503, 5.703], [3.314, 9.44, 9.607], [0.103, 2.174, 14.327], [0.707, 5.04, 6.45], [10.172, 7.799, 10.808], [0.707, 1.94, 7.478], [1.627, 3.192, 12.334], [5.08, 1.998, 7.546], [6.462, 0.334, 12.404], [9.102, 4.703, 22.255], [5.68, 10.237, 20.078], [2.161, 7.497, 19.994], [3.85, 2.116, 23.361], [7.35, 2.117, 23.363], [1.502, 3.833, 16.213], [5.599, 6.065, 23.736], [2.003, 8.917, 18.533], [2.049, 10.255, 20.138], [0.344, 7.738, 18.254], [9.058, 4.997, 20.106], [9.152, 8.911, 18.349], [0.346, 8.84, 21.979], [9.103, 3.261, 23.785], [3.85, 8.839, 21.976], [2.116, 4.955, 20.103], [9.124, 2.273, 19.871], [3.854, 6.117, 21.777], [5.458, 8.296, 16.215], [9.295, 8.789, 16.223], [7.344, 8.838, 21.978], [9.094, 9.952, 22.262], [7.348, 6.119, 21.777], [9.095, 0.817, 23.735], [0.368, 4.922, 18.326], [0.318, 6.372, 19.727], [5.598, 9.955, 22.266], [7.354, 3.589, 21.969], [2.099, 3.258, 23.779], [0.365, 1.09, 19.635], [5.621, 2.219, 19.654], [5.606, 3.73, 18.314], [7.341, 4.906, 18.182], [0.35, 6.119, 21.776], [5.602, 4.705, 22.254], [5.598, 0.82, 23.742], [0.347, 7.362, 23.366], [9.152, 10.233, 20.06], [3.848, 7.363, 23.365], [6.962, 1.553, 14.702], [9.094, 8.507, 23.79], [5.591, 5.005, 20.094], [9.16, 3.737, 18.442], [3.848, 4.781, 18.217], [7.315, 6.362, 19.598], [0.348, 2.116, 23.359], [2.098, 6.063, 23.732], [3.852, 3.587, 21.967], [2.098, 0.816, 23.732], [0.346, 0.868, 21.776], [3.772, 2.218, 17.784], [7.416, 1.104, 19.628], [7.344, 7.363, 23.366], [2.095, 8.464, 16.317], [2.064, 3.711, 18.37], [2.098, 9.95, 22.26], [5.757, 9.068, 18.277], [3.802, 6.249, 19.657], [5.48, 7.496, 19.528], [7.425, 10.211, 18.166], [2.156, 2.243, 19.792], [2.807, 1.242, 15.125], [3.856, 0.868, 21.778], [2.098, 8.506, 23.788], [3.856, 1.018, 19.622], [0.369, 2.366, 17.964], [7.345, 0.869, 21.779], [0.35, 3.588, 21.965], [5.595, 8.51, 23.794], [2.102, 4.702, 22.254], [9.098, 6.065, 23.734], [5.601, 3.263, 23.78], [6.018, 2.846, 11.872], [7.565, 2.412, 17.821], [3.829, 9.909, 18.362], [4.484, 1.801, 15.902], [7.294, 5.025, 12.74], [9.309, 4.016, 16.258], [0.312, 8.094, 15.205], [7.607, 7.923, 15.539], [9.003, 7.503, 19.878], [5.004, 9.38, 15.621], [0.428, 10.255, 18.082], [9.796, 6.479, 11.76], [0.847, 9.75, 13.829], [1.105, 1.803, 15.897], [3.061, 6.532, 15.634], [2.897, 10.112, 13.258], [5.242, 10.447, 16.326], [7.528, 2.997, 15.845], [2.854, 7.351, 16.479], [5.655, 3.469, 16.26], [7.434, 7.693, 17.861]]}, "structure_after_r2SCAN": {"cell_angstrom": [10.5, 10.5, 29.0], "elements": "O O Si O O O O O O Si Si O Si Si Si O O O Si O O O Si O O O Si Si O O Si O O O Si O Si O O Si O O O O O Si O Si O Si Si O O Si Si Si O O O O O Si O O O O Si Si O O O O Hf O O Hf Hf O O Hf O O O Hf O O O O O O O O O Hf O O O Hf Hf O O Hf O Hf O O Hf O Hf O Hf O O O Hf O Hf Hf O O O O O Hf Hf O Hf Hf Hf Hf O O O O O O Hf O O O O Hf O O O O O Sc O O Sc Sc O C O O O Sc O Sc O Sc C O O", "tags": "011110111000001011111011111000010110111000100010011000110110111011010101211221211111222112112222112221111222212121111222221121121111112211222222111111111111111111111", "positions_angstrom": [[4.499, 5.243, 8.03], [1.953, 2.476, 9.693], [6.52, 4.32, 11.396], [0.77, 6.602, 15.437], [2.912, 8.627, 12.037], [5.368, 9.921, 7.86], [4.803, 9.673, 14.214], [1.203, 7.723, 10.21], [7.38, 6.8, 11.147], [0.792, 3.009, 8.681], [7.914, 2.068, 6.406], [8.447, 5.785, 8.54], [2.76, 0.124, 5.666], [0.438, 2.083, 5.896], [7.768, 6.902, 9.54], [2.792, 8.955, 5.252], [0.472, 4.823, 13.668], [10.082, 8.916, 11.891], [0.619, 5.032, 15.265], [9.038, 7.952, 9.647], [3.735, 7.749, 17.397], [0.823, 3.657, 5.511], [2.777, 8.171, 10.502], [5.804, 0.997, 9.852], [7.745, 4.104, 10.356], [8.132, 1.604, 10.692], [2.001, 1.829, 11.181], [3.788, 9.513, 8.053], [1.086, 4.467, 7.962], [6.609, 2.054, 5.401], [2.963, 7.455, 6.083], [6.216, 7.051, 9.006], [4.731, 3.863, 5.776], [3.306, 1.085, 11.721], [4.917, 6.091, 9.398], [4.02, 1.155, 5.247], [0.357, 3.346, 13.046], [7.504, 9.661, 14.387], [9.2, 0.559, 13.021], [8.201, 5.135, 7.082], [9.337, 1.757, 5.653], [6.716, 5.608, 6.514], [8.369, 6.942, 13.859], [8.079, 3.522, 7.11], [2.84, 0.066, 7.285], [6.01, 0.874, 8.276], [5.344, 5.059, 10.598], [5.057, 2.26, 5.934], [9.622, 5.495, 6.312], [8.898, 3.014, 10.656], [6.583, 1.453, 11.164], [3.342, 8.028, 7.56], [1.396, 0.926, 5.206], [5.08, 5.308, 6.501], [10.522, 10.348, 12.47], [8.28, 6.275, 12.409], [7.493, 1.018, 7.597], [0.726, 0.778, 11.349], [9.555, 3.301, 12.098], [1.676, 6.366, 6.1], [3.697, 6.9, 10.06], [7.686, 0.478, 13.548], [9.924, 3.102, 9.468], [4.261, 6.503, 5.703], [3.294, 9.441, 9.6], [0.153, 2.362, 14.334], [0.707, 5.04, 6.45], [10.199, 7.722, 10.798], [0.707, 1.94, 7.478], [1.688, 3.056, 12.208], [5.08, 1.998, 7.546], [6.588, 0.363, 12.338], [9.518, 5.183, 21.817], [6.101, 10.727, 19.67], [2.568, 7.968, 19.574], [4.266, 2.596, 22.923], [7.766, 2.597, 22.925], [1.89, 4.104, 15.833], [6.015, 6.546, 23.298], [2.449, 9.373, 18.097], [2.42, 10.711, 19.696], [0.781, 8.22, 17.778], [9.456, 5.465, 19.676], [9.536, 9.342, 17.923], [0.762, 9.32, 21.541], [9.519, 3.741, 23.347], [4.266, 9.319, 21.538], [2.534, 5.423, 19.668], [9.51, 2.734, 19.485], [4.27, 6.597, 21.339], [5.801, 8.677, 15.958], [9.628, 9.04, 15.887], [7.76, 9.318, 21.54], [9.511, 10.432, 21.824], [7.764, 6.599, 21.339], [9.512, 1.297, 23.297], [0.784, 5.384, 17.9], [0.758, 6.842, 19.277], [6.014, 10.436, 21.827], [7.771, 4.069, 21.531], [2.515, 3.739, 23.341], [0.762, 1.542, 19.206], [6.016, 2.684, 19.193], [6.041, 4.178, 17.83], [7.722, 5.401, 17.736], [0.766, 6.6, 21.338], [6.019, 5.185, 21.816], [6.015, 1.3, 23.304], [0.763, 7.842, 22.927], [9.619, 10.689, 19.598], [4.265, 7.843, 22.927], [7.329, 1.83, 14.394], [9.51, 8.987, 23.352], [6.009, 5.455, 19.666], [9.548, 4.196, 18.026], [4.268, 5.205, 17.787], [7.715, 6.806, 19.197], [0.764, 2.596, 22.921], [2.514, 6.544, 23.294], [4.268, 4.068, 21.529], [2.514, 1.297, 23.294], [0.762, 1.348, 21.338], [4.127, 2.627, 17.349], [7.82, 1.593, 19.178], [7.761, 7.843, 22.928], [2.656, 8.849, 15.878], [2.479, 4.154, 17.917], [2.514, 10.431, 21.822], [6.162, 9.533, 17.929], [4.224, 6.681, 19.227], [5.881, 7.957, 19.173], [7.84, 10.67, 17.749], [2.556, 2.711, 19.37], [3.093, 1.447, 14.861], [4.272, 1.348, 21.34], [2.514, 8.986, 23.35], [4.251, 1.506, 19.186], [0.711, 2.835, 17.616], [7.762, 1.349, 21.341], [0.766, 4.069, 21.527], [6.011, 8.99, 23.356], [2.518, 5.183, 21.816], [9.515, 6.546, 23.296], [6.017, 3.743, 23.342], [5.995, 2.836, 11.803], [7.962, 2.89, 17.412], [4.246, 10.366, 17.986], [4.794, 2.173, 15.465], [7.327, 4.918, 12.727], [9.672, 4.476, 15.916], [0.779, 8.452, 15.054], [7.895, 8.106, 15.346], [9.448, 7.953, 19.438], [5.397, 9.74, 15.293], [0.939, 10.787, 17.498], [9.765, 6.372, 11.659], [1.09, 10.048, 13.698], [1.392, 1.938, 15.739], [3.683, 6.901, 15.286], [3.145, 10.242, 13.112], [5.605, 10.842, 15.949], [7.928, 3.399, 15.319], [3.4, 7.728, 16.093], [6.056, 3.831, 15.814], [7.808, 8.149, 17.545]]}, "run_times": ["melt and quench of 2 cells with the learned potential PET-MAD, 64 runs (165 atoms): 2,082 to 5,912 s each on 4 vCPUs (AMD EPYC, Intel Xeon).", "r²SCAN relaxation, 128 runs (165 atoms): 123 to 1,053 s each on 16 vCPUs (AMD EPYC, Intel Xeon).", "HSE06 single point, 4 runs (165 atoms): 531 to 640 s each on 16 vCPUs (AMD EPYC, Intel Xeon)."]}